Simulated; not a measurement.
{"formula": "WO(PO4)", "space_group": "Pna2_1", "property": "vacancy", "of": {"defect": "O vacancy", "charge": 0}, "method": {"name": "r²SCAN+U (U = 3 eV on W) supercell, relaxed in a fixed cell", "program": "dft", "known_error": ""}, "notes": ["Only the neutral defect was calculated, though in a crystal with a gap a charged one may cost less.", "An element's sites are numbered in the order in which the structure lists them.", "The values leave out spin–orbit coupling.", "The remaining notes are on the crystal's structure and ground state.", "A real form can lie above another if it is made at high pressure or temperature. DFT can also misrank two forms, as r²SCAN puts rutile above anatase, and hcp Co above bcc.", "The gap in r²SCAN+U may be too narrow, but a U on Mo or W can also open a gap in a crystal that is really a metal.", "The magnetic orders were compared without spin–orbit coupling, which is strong on W, and can change which is lowest.", "r²SCAN+U can choose the wrong magnetic order, or give one to a crystal that really has none.", "A U can give moments to a compound with one d electron that really has none, as it does the metal SrVO₃, and VO₂, whose ions really pair."], "caution": "Some of these results are doubtful; see the notes after them.", "values": {"formation_energy_with_its_atom_put_in_its_element_eV": null, "element_as": null, "change_of_net_moment_muB": null}, "structure": {"cell": {"a": 11.301, "b": 6.602, "c": 5.256}, "sites": [["W", "4a", 0.0614, 0.1677, 0], ["P", "4a", 0.1558, 0.47, 0.4925], ["O", "4a", 0.0073, 0.0212, 0.3052], ["O", "4a", 0.0868, 0.667, 0.5157], ["O", "4a", 0.119, 0.3219, 0.7007], ["O", "4a", 0.1328, 0.3709, 0.2321], ["O", "4a", 0.213, 0.0133, 1.0199]], "relaxed_in": "r²SCAN+U (U = 3 eV on W)", "starting_structure": "a measured one from the Crystallography Open Database"}, "ground_state": {"method": "r²SCAN+U", "program": "dft", "energy_above_hull_meV_per_atom": 6, "magnetic_order": "ferromagnetic"}, "notes_on_the_results": {"notes": ["Those differ slightly, which adds to the error of any difference between the runs, and can by itself fail a check.", "Another defect let the crystal relax to a form that is 2 meV per atom lower, so the crystal is unstable at 0 K.", "Its energy isn't settled. Of the 68 atoms over 5.0 Å away, it moves 7 by more than the 0.5 Å that is allowed. The largest such move is O's 0.63 Å, so the supercell may be too small for it, or the crystal unstable. It changes how the orbitals are filled over 5.0 Å away, so the supercell has left the crystal's state. In a supercell of 112 atoms that repeats every 12.4 Å, the calculation gave 4.44 eV for the vacancy on O4, against O₂'s fitted energy. The vacancy is set against the supercell relaxed without it, which lies 0.12 eV under the undistorted crystal. A lone vacancy's energy in this crystal may be very different, so nothing here counts as a value. A learned potential (PET-OMat) gave DFT its first guess.", "The remaining notes are on the crystal's structure and ground state.", "The crystal lies 6 meV per atom above another structure of this formula, one from the Materials Project in space group P2_12_12_1."]}, "run_times": {"this_property": ["The learned potential PET-OMat, relaxations of a supercell with a vacancy (111 atoms, 5 defect positions): 12 min on 16 vCPUs (AMD EPYC).", "r²SCAN+U relaxation in a fixed cell, 24 runs (9 k-points, spin-polarised): from 3.7 min (111 atoms, 8 steps) to 20 min (111 atoms, 27 steps) on 16 vCPUs (AMD EPYC), summing to 3.4 h.", "r²SCAN+U single point (28 atoms, 36 k-points, spin-polarised): 39 s on 4 vCPUs (AMD EPYC).", "r²SCAN+U single point, 4 runs (spin-polarised): from 27 s (28 atoms, 108 k-points) to 4.6 min (111 atoms, 3×3×3 k-mesh) on 16 vCPUs (AMD EPYC), summing to 14 min.", "r²SCAN+U single point (112 atoms, 3×3×3 k-mesh, spin-polarised): 20 min on 32 vCPUs (AMD EPYC).", "Together these used 71 vCPU-hours.", "Its runs, timed or not, include those on the perfect crystal, but not any shared ones behind its element's energy."]}}